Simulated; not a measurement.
{"step": "AlH3(N(CH3)3)* → AlH3* + N(CH3)3*", "covered_by": "iPr-amd*, 2 in the cell, or 1.1 a nm²", "abbreviations": {"iPr-amd": "N,N'-diisopropylacetamidinate, C8H17N2"}, "face": "θ-CuAl₂(001)", "about": "Part of a network of reactions for the thermal atomic layer deposition of CuAl2 on itself. The slab was cut from the crystal at rev-vdW-DF2's lattice (a = 6.044, c = 4.870 Å), and is 7.1 Å thick, with its lowest 55% of atoms held and Al outermost. In rev-vdW-DF2 it had the lowest surface energy of 29 endings of 9 low-index faces that aren't polar, each in its smallest cell, at chemical potentials midway between those of the film's equilibria with its two neighbouring solids. In rev-vdW-DF2's tests of this slab with Cl, CO and an adatom, a finer k-mesh than the energies' moved an energy of adsorption by up to 0.07 eV (5.8%), a wider cell (where the site was the same) by 0.02 eV (1.8%), and more held layers by 0.10 eV (8.0%), where the percentages are of those energies' mean size. The film is taken to be this form of the crystal, though it may grow in another, or be amorphous.", "method": "Plane-wave PAW DFT in our DFT code. rev-vdW-DF2 made the structures and vibrations, from starts that learned potentials proposed, and r²SCAN+rVV10, optB88-vdW and RPBE are single points on those structures. optB88-vdW is close kin to rev-vdW-DF2, so their agreement shows little. RPBE has no dispersion, so it binds large fragments too weakly, to the slab and to each other. A star marks what is adsorbed. Energies are electronic, with no zero-point energy unless they say so. PET-MAD ran with D3 dispersion. The slab is Al80Cu30, with its lowest 60 atoms held, in a cell of 1.83 nm² by 25 Å, with a dipole correction. Its k-mesh is 2×2 shifted for structures and 3×3 for energies, which are extrapolated from a Gaussian smearing of 0.2 eV. Each energy had a search for lower electronic states. rev-vdW-DF2's also tested for a magnet, and the other methods have spin only where it found one. In a bond or a structure the slab's atoms are marked (s) and the layer's (l), and z is from the slab's highest atom under the layer alone. Atoms count as bonded within 1.22 times the sum of their covalent radii plus 0.1 Å, and hollows of different stacking aren't told apart. Wavenumbers are with the slab held still, so by the reduced mass the stretch of a bond to one of its atoms is too low, by up to about half where that atom is much the lighter. The layer is held still too, so the stretch of a heavy atom's bond to one of its light atoms can be several times too low. The layer's copies are spectators, and whatever the equation names is added to them. Every structure has that same count, which stay whole on the slab but are arranged anew, and its energy is taken against the layer alone, as its own search arranged it, which needn't be the lowest way. What is added can squeeze the spectators into the rest of a small cell, which can cost more than on a wide face at this coverage. Only a metal atom that is added, bare or in a complex, may bond to spectators, and not if one of its ligands is their like. Any other bond to one counts as another species, and so as another step. Whether such a layer would form, or last at a process's temperature, isn't tested here. Each reactant and product is at its lowest found, in a cell of its own with the whole layer. But AlH3(N(CH3)3)* was sought by landing the free molecule, so a lower form may lie behind a barrier. A path may pass through such a form, and the values still count from the given one.", "the_layer_alone_in_rev-vdW-DF2": {"copies_by_their_bonds": {"N to 1 Al (×2)": 2}}, "search": "The learned potential PET-MAD began 18 scans and 40 guesses with the bonds half made, tried tops in 80 further arrangements of the spectators, and refined the lowest. DFT tried 3 of its lowest paths, and a lower one may exist. Moves between sites, of the spectators too, are taken to be faster than the step.", "known_errors": ["Against 15 barriers of small molecules on Ru, Rh, Ir and NiAl, derived from measurements (three are those of functionals that match molecular beams, one of them RPBE), the mean absolute error was 0.41 eV (46% of the mean size) in rev-vdW-DF2, 0.50 (55%) in r²SCAN+rVV10, 0.35 (39%) in optB88-vdW and 0.16 (18%) in RPBE. On average rev-vdW-DF2 put the 7 from the gas 0.56 eV (77%) too low, the 5 splittings on the surface 0.29 eV (31%) too low and the 3 recombinations 0.28 eV (22%) too high. In rev-vdW-DF2, 29 differences between them of over 0.2 eV (0.87 on average) were 58% off, and 86% had the right sign. So rev-vdW-DF2 missed our pass mark (0.2 eV and 25%, with differences under 50% off and 85% right in sign). RPBE met it. Trends between faces are barely tested. No measured case had a halogen, a precursor or a large ligand, or was on Mo or a silicide.", "In all 26 whole reactions that were checked against tabulated enthalpies (of metal halides, carbonyls and RuO₄), all four methods put the way from the gaseous precursor to the film too far uphill, by a mean 1.6 to 1.9 eV a molecule (47% to 57% of the mean size). Their spread doesn't show this error, and how it's shared among the steps is unknown.", "That check is of clean faces. Among spectators only two values were checked, water's binding among O on Ru and CO's barrier to burning among O on Rh (with 0.44 of a layer, against the measured 0.5), and the mean absolute error was 0.18 eV (20% of the mean size) in rev-vdW-DF2, 0.33 (37%) in r²SCAN+rVV10, 0.18 (21%) in optB88-vdW and 0.27 (30%) in RPBE. These are too few for a pass.", "A lower arrangement may exist. A fragment that is no step's reactant has seldom had such a start.", "Of 161 random states and tops on covered faces, a search twice as long from another seed found one lower by over 0.1 eV for 29 (18%), by 1.12 eV at most, and only a higher one for 25. It found one for 1 of the 2 that had none.", "In 14 random cases with no spin in the narrower cells, VASP's r²SCAN+rVV10 gave the saddles' heights over their two ends within 0.008 eV of this program's on average (1.0% of their mean size), and 0.04 eV at worst."], "outcome": "The top is a saddle that was converged on DFT's forces, with a negative curvature along its mode. DFT relaxations from its two sides gave the structures before and after it. Those could stop at 0.05 eV/Å, so either may be a shelf and no true minimum.", "top_above_the_reactants_eV": {"covered": {"rev-vdW-DF2": 0.71, "r²SCAN+rVV10": 0.79, "optB88-vdW": 0.67, "RPBE": 0.92, "range": "0.25 eV, 32% of their mean size (0.12 eV without RPBE)"}, "clean": {"rev-vdW-DF2": 0.82, "r²SCAN+rVV10": 0.97, "optB88-vdW": 0.81, "RPBE": 0.73}}, "top_above_the_free_molecule_eV": {"covered": {"rev-vdW-DF2": -0.72, "r²SCAN+rVV10": -0.85, "optB88-vdW": -0.79, "RPBE": 0.5, "range": "1.35 eV, 189% of their mean size (0.13 eV without RPBE)", "signs": "differ, but only by RPBE's"}, "clean": {"rev-vdW-DF2": -0.93, "r²SCAN+rVV10": -1.03, "optB88-vdW": -0.91, "RPBE": -0.31}}, "rise_of_the_top_from_the_clean_face_eV": {"rev-vdW-DF2": 0.21, "r²SCAN+rVV10": 0.19, "optB88-vdW": 0.13, "RPBE": 0.81, "range": "0.68 eV, 203% of their mean size (0.08 eV without RPBE)", "signs": "agree"}, "entrance": "PET-MAD pressed the molecule through the layer onto the slab and lifted it off in several ways, and DFT relaxed only the highest point of the lowest one or two, with the height of its centre held and springs that keep its bonds from stretching far, which can raise it. A point whose layer then moved by over 0.8 Å is passed over, so the easiest way in may be lower. It lay 6.6 Å from the slab, and at -0.23 eV against the free molecule in rev-vdW-DF2. So no clear barrier over the gas was seen, but the potential may hide one further in. The layer moved by up to 0.5 Å in that relaxation, so a point further in may lie higher.", "rates": {"about": "By transition-state theory, at kT/h over the highest in free energy of the top and the two sides, with no tunnelling, diffusion or count of equivalent paths. Where two fragments meet, a constant is per site, and is to be multiplied by both coverages. The adsorbate's atoms vibrate harmonically on a rigid slab, with imaginary modes and those under 50 cm⁻¹ raised to that, which understates the entropy of what is loosely bound. They leave out the layer's own vibrations and the entropy of its arrangements. The products apart have no energy here, so no rise to them is counted.", "°C": [200, 300, 400], "forward": {"rev-vdW-DF2_zero_point_change_to_the_top_eV": -0.07, "rev-vdW-DF2_prefactor_over_the_top_at_300_°C_per_s": "1.6e+13", "log10_rate_constant_per_s": {"rev-vdW-DF2": [6.3, 7.6, 8.5], "r²SCAN+rVV10": [5.5, 6.9, 7.9], "optB88-vdW": [6.7, 7.9, 8.8], "RPBE": [4.1, 5.7, 6.9], "range": [2.6, 2.2, 1.9], "range_without_RPBE": [1.2, 1.0, 0.9]}}, "from_the_gas": {"about": "Of an ideal gas that is trapped at every collision, and then either leaves or takes this step, on 15 sites a nm². It assumes a free way to where the path begins, which may be a ready hole in the layer, so the real chance may be orders of magnitude lower.", "collisions_per_site_and_s_at_10_Pa": [8600.0, 7800.0, 7200.0], "log10_chance_per_collision_if_the_way_in_is_free": {"rev-vdW-DF2": [0.0, 0.0, 0.0], "r²SCAN+rVV10": [0.0, 0.0, 0.0], "optB88-vdW": [0.0, 0.0, 0.0], "RPBE": [-9.9, -8.9, -8.1], "range": [9.9, 8.9, 8.1], "range_without_RPBE": [0.0, 0.0, 0.0]}}}, "in_rev-vdW-DF2": {"apart": {"AlH3(N(CH3)3)*": "Al to 4 Al and 1 Cu; H to 1 Al (×3)"}, "along_the_path": {"before": {"eV_against_the_top_on_the_structures_mesh": -0.43, "parting_Al1–N6_Å": 2.17, "bonded": "Al to 4 Al and 1 Cu; H to 1 Al (×3)"}, "top": {"eV_against_the_top_on_the_structures_mesh": 0.0, "parting_Al1–N6_Å": 2.83, "bonded": "Al to 4 Al and 1 Cu; H to 1 Al (×2)"}, "after": {"eV_against_the_top_on_the_structures_mesh": -0.07, "parting_Al1–N6_Å": 3.64, "bonded": "Al to 4 Al and 1 Cu; H to 1 Al (×2)"}}, "at_the_top": {"bonds_to_the_slab_Å": {"Al1–Cu(s)": [2.48], "Al1–Al(s)": [2.74, 2.82, 2.95, 2.96], "H16–Al(s)": [1.8], "H17–Al(s)": [1.76]}, "own_bonds_Å": {"C2–N6": 1.46, "N6–C7": 1.46, "N6–C11": 1.46, "Al1–H15": 1.6, "Al1–H16": 1.75, "Al1–H17": 1.78}, "bader_charge_e": -0.45, "bader_charges_e": {"Al1": 1.93, "C2": 0.32, "N6": -0.98, "C7": 0.31, "C11": 0.32}, "work_function_eV": {"the_layer_alone": 2.96, "with_it": 2.88}, "wavenumbers_cm-1": "42i 48 54 74 129 142 152 203 244 256 286 299 358 396 417 424 521 619 686 816 1017 1018 1032 1073 1077 1081 1130 1172 1195 1246 1252 1303 1380 1382 1418 1420 1421 1427 1443 1446 1451 1820 2832 2838 2847 2957 2963 2965 3001 3006 3010", "to_the_nearest_spectators_Å": ["H15–H(l) 2.20", "Al1–H(l) 3.31"], "structure_Å": "Al1 0.00 0.00 1.21; C2 -0.30 1.33 4.21; H3 -1.37 1.30 3.96; H4 -0.18 1.84 5.19; H5 0.07 0.30 4.30; N6 0.43 2.02 3.15; C7 -0.09 3.38 2.98; H8 -1.15 3.34 2.68; H9 0.47 3.90 2.18; H10 0.00 3.97 3.92; C11 1.86 2.05 3.44; H12 2.07 2.58 4.39; H13 2.24 1.03 3.50; H14 2.39 2.57 2.62; H15 1.15 -0.46 2.22; H16 -1.53 0.83 1.46; H17 -0.93 -1.51 1.29; Cu(s) 0.06 0.07 -1.27; Al(s) -1.84 1.47 -0.20; Al(s) 1.65 1.87 -0.39; Al(s) -1.59 -1.75 -0.32; Al(s) 1.83 -1.55 -0.51; H(l) 1.82 -1.80 3.83; H(l) -2.37 -1.14 3.22"}}, "notes": ["Some of the clean face's values are from a cell of another width."], "run_times": ["a search for a fragment's layers with the learned potential PET-MAD (245 atoms): 4,345 s on 16 vCPUs (AMD EPYC).", "anneals by molecular dynamics, and relaxations with a learned potential, and not DFT (164 atoms): 120 s on one shared H100.", "relaxations with a learned potential, and not DFT (164 atoms): 2 s on one shared H100.", "rev-vdW-DF2 relaxation of a slab in our DFT code, 5 runs (164 atoms): 231 to 566 s each on 16 vCPUs (AMD EPYC, Intel Xeon).", "rev-vdW-DF2 single point on a slab in our DFT code, with a search for lower electronic states, 4 runs (164 to 181 atoms): 42 to 429 s each on 16 vCPUs (AMD EPYC, Intel Xeon).", "a search for a fragment's poses with the learned potential PET-MAD (127 atoms): 2,120 s on 16 vCPUs (Intel Xeon).", "a search for a step's saddles with the learned potential PET-MAD, 2 runs (127 to 181 atoms): 2,275 to 3,646 s each on 16 vCPUs (AMD EPYC).", "a search for a fragment's poses among spectators with the learned potential PET-MAD (181 atoms): 4,038 s on 16 vCPUs (AMD EPYC).", "rev-vdW-DF2 search for a saddle and its ends in our DFT code, with the learned potential PET-MAD choosing the steps (181 atoms): 8,156 s on 16 vCPUs (Intel Xeon).", "r²SCAN+rVV10 single point on a slab in our DFT code, with a search for lower electronic states, 2 runs (164 to 181 atoms): 453 to 684 s each on 16 vCPUs (Intel Xeon).", "optB88-vdW single point on a slab in our DFT code, with a search for lower electronic states, 2 runs (164 to 181 atoms): 101 to 327 s each on 16 vCPUs (Intel Xeon).", "RPBE single point on a slab in our DFT code, with a search for lower electronic states, 2 runs (164 to 181 atoms): 61 to 65 s each on 16 vCPUs (AMD EPYC).", "rev-vdW-DF2 force constants of an adsorbate by finite differences in our DFT code, 3 runs (181 atoms): 1,205 to 3,079 s each on 16 vCPUs (Intel Xeon)."]}